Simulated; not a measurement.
{"formula": "KHgCrCl6", "space_group": "P-31c", "property": "electric field gradients and quadrupole couplings", "method": {"name": "r²SCAN+U+rVV10 (U = 1 eV on Cr)", "program": "dft", "known_error": "These runs use the DFT code's usual PAW data, as the ground state did."}, "notes": ["The gradients are for atoms at rest. Vzz is the tensor's principal value of largest size. A coupling is the size of eQVzz/h, for the isotope's tabulated quadrupole moment Q (Stone, IAEA, INDC(NDS)-0833, 2021).", "Spin–orbit coupling is left out, which can move the gradients at and beside Hg. In our tests it moved some heavy elements' by next to nothing, and Bi's in Bi₂Se₃ by over half.", "We haven't compared a gradient at Hg with measurement, so the known error doesn't cover it.", "The gradients are those of the magnetic state, whose order, uneven filling of the orbitals or slight distortion can give a site a gradient or an asymmetry that the structure's symmetry forbids. Where it makes a site's atoms differ, the largest is given. An NQR line leaves out the hyperfine field of that order, which would split it.", "The remaining notes are on the crystal's structure and ground state.", "In our tests on five chlorides and bromides, the gap in r²SCAN with a U was up to 1.5 eV too narrow.", "r²SCAN+U+rVV10 can choose the wrong magnetic order, or give one to a crystal that really has none."], "structure": {"cell": {"a": 6.596, "c": 13.007}, "sites": [["K", "2b", 0, 0, 0], ["Hg", "2c", "1/3", "2/3", 0.25], ["Cr", "2d", "2/3", "1/3", 0.25], ["Cl", "12i", 0.0358, 0.3861, 0.6431]], "relaxed_in": "r²SCAN+U+rVV10 (U = 1 eV on Cr)", "starting_structure": "a calculated one from the Alexandria database"}, "values": {"sites": {"K": {"Vzz_1e21_V_per_m2": -0.68, "asymmetry": 0.0, "isotope": "39K", "quadrupole_coupling_size_MHz": 0.984, "highest_NQR_line_MHz": 0.492}, "Hg": {"Vzz_1e21_V_per_m2": 6.29, "asymmetry": 0.01, "Vzz_axis": "along c", "isotope": "201Hg", "quadrupole_coupling_size_MHz": 58.8, "highest_NQR_line_MHz": 29.4}, "Cr": {"Vzz_1e21_V_per_m2": -0.025, "asymmetry": 0.33, "isotope": "53Cr", "quadrupole_coupling_size_MHz": 0.091, "highest_NQR_line_MHz": 0.046}, "Cl": {"Vzz_1e21_V_per_m2": -11.2, "asymmetry": 0.8, "isotope": "35Cl", "quadrupole_coupling_size_MHz": 22.0, "highest_NQR_line_MHz": 12.1}}}, "ground_state": {"method": "r²SCAN+U+rVV10", "program": "dft", "energy_above_hull_meV_per_atom": 35, "magnetic_order": "antiferromagnetic"}, "run_times": {"this_property": ["r²SCAN+U+rVV10 single point with electric field gradients (36 atoms, 54 k-points, spin-polarised): 2.0 min on 16 vCPUs (Intel Xeon)."]}}